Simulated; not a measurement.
{"material": "amorphous Al₀.₆Mg₀.₄O₁.₃ on SiGe", "family": "amorphous insulators on silicon, germanium and other cubic channels", "design": {"channel": "SiGe", "host": "Al", "guest": "Mg", "share": 0.4, "nitrogen": 0}, "what": "one periodic stack of amorphous Al₀.₆Mg₀.₄O₁.₃ and SiGe(001), with two interfaces", "formula": "Al38Mg25Ge44O98Si44", "method": "A stack is periodic, with two abrupt interfaces on SiGe(001), and has no native oxide, interlayer, hydrogen or fixed charge. The insulator has just enough extra anions to take the electrons of the faces' cut bonds. The channel is an unstrained, ordered cell of eight atoms, and not a random alloy. The insulator was melted and quenched between the faces by the learned potential PET-MAD, with every mass set to 25 u, under restraints that keep the channel whole, its back bonds free of anions, the anions apart and the film unpolarised. Then r²SCAN relaxed it for up to about eight steps at one k-point, with the channel's inner planes held, and lined up the two sides by the potentials at their atoms. The insulator's edges are medians over 6 cells of the glass alone, which PET-MAD quenched and r²SCAN relaxed. They are from PBE0 with 1/ε∞ of exact exchange, in one snapshot of PET-MAD's zero-point and 300 K vibrations. The channel's edges are HSE06's at r²SCAN's lattice, with the valence edge raised as spin–orbit coupling raises r²SCAN's. The code is our DFT code, but for the channel's lattice and spin–orbit shift and the glass's ε∞, which are VASP's.", "check_against_measurements": {"summary": "This method failed its check, against internal photoemission from one group on 12 channels and photoemission from seven groups on silicon. Between channels, a change in the insulator's conduction edge over the channel's valence edge was 0.68 eV off (root mean square), where 0.5 was allowed and predicting no change gives 0.70. A change of insulator was 0.69 eV off for electrons, against 0.64, and 0.87 for holes, against 0.92. Without silica, both were about twice as far off as predicting no change. Against internal photoemission, the conduction edges of insulators other than silica lay 0.5 eV too low on silicon, on average, and 0.5 eV too high on germanium. Barriers for holes were 0.7 eV too high on average, and Al₂O₃'s and HfO₂'s on silicon 0.9 to 2.3 eV too high. Nine of the alloy channels weren't compared, SiGe among them. The channel's gap, which the barrier for electrons subtracts, is unchecked, as are the density, the permittivity and the bonds.", "properties": {}}, "caveats": ["The potential feels no long-range field, and it sets where the ions near the interface end up, and so the interface's dipole. Melting eight pairs again in r²SCAN moved their mean barriers by up to 0.7 eV, and the standard errors leave that out.", "A stack has a gap if r²SCAN gives it over 0.3 eV at its one k-point. The others are averaged in, and the mean is unsound if they are the majority.", "By our own rule, a cell is partly crystallised if its cations' strongest Bragg peak is over half a perfect crystal's. Glassy ones have 0.15 to 0.4 of it, and some lie between.", "The hybrid's gaps of these glasses can miss those of real films by about 2 eV either way. Silica's is 9.9 eV against a measured 8.9 (Afanas'ev and Stesmans, 2000)."], "this_stack": {"electron_barrier_ev": 2.229, "hole_barrier_ev": 3.746, "r2scan_gap_at_one_k_point_ev": 0.995}, "mean_of_all_stacks": {"electron_barrier_ev": 2.269, "hole_barrier_ev": 3.703, "percent_with_a_gap": 90.0}, "partly_crystallised": false, "strongest_bragg_peak_of_the_cations": 0.125, "mean_atom_of_the_channel_faces": {"bonds_to_insulator_anions": 2.0, "bonds_to_insulator_cations": 0.125, "bonds_along_the_face": 0.0, "share_with_under_four_bonds": 0.0}, "largest_force_left_ev_angstrom": 0.052, "quench_ps": 13.8, "structure_from_learned_potential": {"lattice_angstrom": [[11.106, 0.0, 0.0], [0.0, 11.106, 0.0], [0.0, 0.0, 31.444]], "sites_fractional": [["Si", 0.0038, 0.9774, 0.4476], ["Ge", 0.263, 0.2831, 0.4394], ["Si", 0.9724, 0.4805, 0.4447], ["Ge", 0.2758, 0.7583, 0.4337], ["Si", 0.4856, 0.9631, 0.4432], ["Ge", 0.7698, 0.265, 0.4386], ["Si", 0.4766, 0.4888, 0.4465], ["Ge", 0.7918, 0.7684, 0.4449], ["Si", 0.1172, 0.3878, 0.3977], ["Ge", 0.3841, 0.1224, 0.4022], ["Si", 0.1263, 0.8762, 0.3971], ["Ge", 0.3914, 0.6186, 0.3936], ["Si", 0.6164, 0.3796, 0.4009], ["Ge", 0.895, 0.119, 0.4007], ["Si", 0.6302, 0.8686, 0.4001], ["Ge", 0.8857, 0.6226, 0.3971], ["Si", 0.0058, 0.2509, 0.3542], ["Ge", 0.2491, 0.0063, 0.3547], ["Si", 0.0063, 0.7506, 0.3532], ["Ge", 0.2474, 0.5041, 0.3528], ["Si", 0.5034, 0.2494, 0.3554], ["Ge", 0.7516, 0.0027, 0.3561], ["Si", 0.5116, 0.7501, 0.3528], ["Ge", 0.7439, 0.5028, 0.355], ["Si", 0.1223, 0.125, 0.3091], ["Ge", 0.3778, 0.375, 0.3091], ["Si", 0.1223, 0.625, 0.3091], ["Ge", 0.3778, 0.875, 0.3091], ["Si", 0.6223, 0.125, 0.3091], ["Ge", 0.8778, 0.375, 0.3091], ["Si", 0.6223, 0.625, 0.3091], ["Ge", 0.8778, 0.875, 0.3091], ["Si", 0.0027, 0.0, 0.2649], ["Ge", 0.2472, 0.25, 0.2649], ["Si", 0.0027, 0.5, 0.2649], ["Ge", 0.2472, 0.75, 0.2649], ["Si", 0.5027, 0.0, 0.2649], ["Ge", 0.7472, 0.25, 0.2649], ["Si", 0.5027, 0.5, 0.2649], ["Ge", 0.7472, 0.75, 0.2649], ["Si", 0.1223, 0.375, 0.2207], ["Ge", 0.3778, 0.125, 0.2207], ["Si", 0.1223, 0.875, 0.2207], ["Ge", 0.3778, 0.625, 0.2207], ["Si", 0.6223, 0.375, 0.2207], ["Ge", 0.8778, 0.125, 0.2207], ["Si", 0.6223, 0.875, 0.2207], ["Ge", 0.8778, 0.625, 0.2207], ["Si", 0.0027, 0.25, 0.1766], ["Ge", 0.2472, 0.0, 0.1766], ["Si", 0.0027, 0.75, 0.1766], ["Ge", 0.2472, 0.5, 0.1766], ["Si", 0.5027, 0.25, 0.1766], ["Ge", 0.7472, 0.0, 0.1766], ["Si", 0.5027, 0.75, 0.1766], ["Ge", 0.7472, 0.5, 0.1766], ["Si", 0.1223, 0.125, 0.1324], ["Ge", 0.3778, 0.375, 0.1324], ["Si", 0.1223, 0.625, 0.1324], ["Ge", 0.3778, 0.875, 0.1324], ["Si", 0.6223, 0.125, 0.1324], ["Ge", 0.8778, 0.375, 0.1324], ["Si", 0.6223, 0.625, 0.1324], ["Ge", 0.8778, 0.875, 0.1324], ["Si", 0.0026, 0.0029, 0.0876], ["Ge", 0.2458, 0.2528, 0.0861], ["Si", 0.0062, 0.4989, 0.0884], ["Ge", 0.2474, 0.7532, 0.0864], ["Si", 0.4964, 0.0072, 0.0876], ["Ge", 0.7459, 0.2503, 0.0861], ["Si", 0.5011, 0.5028, 0.0901], ["Ge", 0.7506, 0.7465, 0.0891], ["Si", 0.1257, 0.3876, 0.0409], ["Ge", 0.3753, 0.1296, 0.0395], ["Si", 0.1171, 0.8756, 0.0418], ["Ge", 0.3935, 0.637, 0.0451], ["Si", 0.6088, 0.3758, 0.0448], ["Ge", 0.8883, 0.136, 0.0417], ["Si", 0.6209, 0.8778, 0.049], ["Ge", 0.8913, 0.6268, 0.0452], ["Si", 0.0307, 0.2449, 0.9961], ["Ge", 0.2279, 0.0127, 0.9956], ["Si", 0.9768, 0.7732, 0.997], ["Ge", 0.267, 0.5197, 0.9992], ["Si", 0.4594, 0.2927, 0.998], ["Ge", 0.7642, 0.9819, 0.0078], ["Si", 0.5422, 0.7377, 0.0016], ["Ge", 0.739, 0.5127, 0.0081], ["O", 0.0403, 0.9771, 0.5801], ["Mg", 0.6906, 0.609, 0.9246], ["O", 0.9848, 0.8306, 0.6417], ["O", 0.4406, 0.0123, 0.7352], ["O", 0.7067, 0.3571, 0.5663], ["O", 0.5006, 0.2749, 0.7724], ["Mg", 0.6863, 0.5777, 0.7844], ["O", 0.1515, 0.3909, 0.5623], ["Mg", 0.7237, 0.5202, 0.5936], ["O", 0.5217, 0.563, 0.4875], ["O", 0.2667, 0.9197, 0.6958], ["Al", 0.5449, 0.1267, 0.7523], ["Al", 0.1951, 0.558, 0.8907], ["Mg", 0.5929, 0.1222, 0.9304], ["O", 0.2286, 0.8837, 0.7887], ["Al", 0.5276, 0.8514, 0.903], ["Al", 0.546, 0.3494, 0.8215], ["Al", 0.8213, 0.8283, 0.6367], ["Al", 0.9857, 0.6679, 0.9001], ["Al", 0.9805, 0.8362, 0.5813], ["O", 0.3722, 0.6799, 0.5584], ["O", 0.4443, 0.2914, 0.8602], ["Al", 0.4943, 0.5792, 0.5422], ["O", 0.3174, 0.108, 0.8236], ["O", 0.9987, 0.548, 0.4885], ["O", 0.4584, 0.4366, 0.5631], ["O", 0.7471, 0.7399, 0.8043], ["Al", 0.7849, 0.7414, 0.8586], ["O", 0.9466, 0.2643, 0.5468], ["Al", 0.8363, 0.3434, 0.929], ["Al", 0.7559, 0.019, 0.7016], ["O", 0.87, 0.9874, 0.796], ["Mg", 0.4772, 0.1036, 0.845], ["Mg", 0.5821, 0.7912, 0.7185], ["O", 0.1928, 0.145, 0.5592], ["O", 0.975, 0.3072, 0.9542], ["O", 0.5107, 0.0046, 0.8951], ["Al", 0.31, 0.6407, 0.7393], ["O", 0.269, 0.6079, 0.9503], ["O", 0.7731, 0.4667, 0.9553], ["O", 0.8907, 0.8909, 0.4596], ["O", 0.876, 0.375, 0.4565], ["O", 0.0013, 0.2766, 0.7265], ["O", 0.4151, 0.7617, 0.7427], ["O", 0.5212, 0.3415, 0.6915], ["O", 0.8986, 0.3519, 0.8755], ["Mg", 0.9748, 0.418, 0.5813], ["O", 0.1501, 0.4456, 0.8475], ["Mg", 0.6136, 0.0319, 0.6118], ["O", 0.6993, 0.1078, 0.5603], ["O", 0.102, 0.1077, 0.7771], ["Al", 0.9518, 0.1243, 0.7596], ["O", 0.9025, 0.5784, 0.7085], ["O", 0.6068, 0.0699, 0.7999], ["O", 0.5376, 0.8915, 0.6656], ["O", 0.5329, 0.5407, 0.9272], ["Al", 0.7585, 0.5898, 0.6869], ["O", 0.3788, 0.3866, 0.4642], ["O", 0.935, 0.7973, 0.8612], ["O", 0.3049, 0.3128, 0.6256], ["O", 0.0567, 0.5135, 0.914], ["O", 0.3885, 0.0919, 0.6415], ["O", 0.4659, 0.6289, 0.645], ["Mg", 0.1746, 0.2289, 0.7385], ["O", 0.1723, 0.6857, 0.7125], ["O", 0.7485, 0.2171, 0.9311], ["O", 0.6971, 0.4674, 0.6566], ["O", 0.7236, 0.2135, 0.4913], ["Al", 0.6701, 0.2992, 0.6666], ["O", 0.7884, 0.7116, 0.4993], ["Mg", 0.0902, 0.7875, 0.8184], ["Al", 0.8163, 0.0773, 0.9211], ["O", 0.6778, 0.278, 0.8394], ["Mg", 0.3423, 0.3309, 0.5281], ["Al", 0.1865, 0.4818, 0.7952], ["O", 0.074, 0.0233, 0.4894], ["O", 0.5584, 0.0062, 0.485], ["O", 0.8777, 0.5532, 0.5691], ["O", 0.1983, 0.2695, 0.4906], ["O", 0.3478, 0.5302, 0.8822], ["O", 0.2399, 0.967, 0.9421], ["Al", 0.4077, 0.9758, 0.6777], ["Mg", 0.2722, 0.2728, 0.8409], ["O", 0.4015, 0.762, 0.8824], ["O", 0.6155, 0.6449, 0.5697], ["O", 0.4841, 0.777, 0.9556], ["Mg", 0.4508, 0.391, 0.9122], ["Al", 0.5553, 0.3123, 0.5742], ["O", 0.1325, 0.1455, 0.9814], ["O", 0.0424, 0.3879, 0.6385], ["O", 0.8614, 0.2074, 0.7971], ["Al", 0.4172, 0.2481, 0.6588], ["O", 0.077, 0.1503, 0.654], ["Mg", 0.5223, 0.5197, 0.6875], ["Al", 0.9791, 0.2687, 0.669], ["Al", 0.1894, 0.4178, 0.6174], ["O", 0.822, 0.8266, 0.5807], ["O", 0.776, 0.04, 0.8693], ["O", 0.5669, 0.2384, 0.6248], ["Al", 0.6021, 0.1258, 0.5154], ["O", 0.3798, 0.5063, 0.7248], ["Al", 0.3287, 0.8955, 0.747], ["Mg", 0.928, 0.4285, 0.7461], ["Mg", 0.5705, 0.7538, 0.6246], ["O", 0.4879, 0.218, 0.5352], ["O", 0.3233, 0.2411, 0.7069], ["O", 0.7337, 0.882, 0.7304], ["O", 0.2253, 0.6688, 0.474], ["Al", 0.3791, 0.8485, 0.5713], ["O", 0.1267, 0.9622, 0.8583], ["O", 0.3013, 0.8088, 0.6196], ["O", 0.1408, 0.7012, 0.8742], ["Al", 0.4116, 0.6383, 0.9222], ["Mg", 0.4157, 0.6156, 0.8326], ["Al", 0.7915, 0.2363, 0.5444], ["Al", 0.0551, 0.3696, 0.8871], ["Al", 0.7536, 0.0969, 0.8186], ["Mg", 0.6854, 0.7908, 0.544], ["O", 0.2761, 0.6126, 0.7941], ["Al", 0.835, 0.8434, 0.7726], ["O", 0.964, 0.0427, 0.92], ["O", 0.035, 0.7343, 0.545], ["O", 0.9073, 0.052, 0.712], ["O", 0.0633, 0.5219, 0.7657], ["O", 0.865, 0.8641, 0.995], ["O", 0.7078, 0.0045, 0.9558], ["O", 0.6424, 0.6157, 0.7244], ["O", 0.3602, 0.3935, 0.9815], ["Mg", 0.9689, 0.0202, 0.6489], ["Mg", 0.9458, 0.971, 0.8619], ["O", 0.2603, 0.8956, 0.5394], ["Mg", 0.2037, 0.7203, 0.5293], ["O", 0.7319, 0.711, 0.6519], ["Mg", 0.1274, 0.0916, 0.9145], ["Mg", 0.2329, 0.8489, 0.8946], ["O", 0.8352, 0.6155, 0.8887], ["O", 0.8227, 0.2585, 0.6601], ["Mg", 0.171, 0.8012, 0.6643], ["Al", 0.0286, 0.6492, 0.7345], ["O", 0.5353, 0.8828, 0.5767], ["Al", 0.3918, 0.3521, 0.7393], ["O", 0.5034, 0.2521, 0.9518], ["O", 0.9781, 0.7705, 0.7661], ["O", 0.6586, 0.7716, 0.891], ["O", 0.7749, 0.9783, 0.6467], ["Mg", 0.2231, 0.1499, 0.6209], ["Al", 0.8167, 0.3385, 0.8263], ["Al", 0.1935, 0.0239, 0.812], ["O", 0.8097, 0.4538, 0.7898], ["O", 0.5472, 0.5078, 0.8153], ["O", 0.6499, 0.1375, 0.7091], ["O", 0.212, 0.57, 0.6234], ["Al", 0.9192, 0.6371, 0.5249], ["O", 0.1509, 0.2454, 0.8872], ["O", 0.6585, 0.6507, 0.9901], ["Al", 0.1456, 0.0047, 0.5396], ["Al", 0.3379, 0.6512, 0.616], ["Al", 0.1042, 0.2584, 0.5356], ["O", 0.3835, 0.8668, 0.4564], ["O", 0.2617, 0.3493, 0.7789], ["O", 0.0141, 0.7318, 0.9508]]}, "structure_after_r2scan": {"lattice_angstrom": [[11.106, 0.0, 0.0], [0.0, 11.106, 0.0], [0.0, 0.0, 31.444]], "sites_fractional": [["Si", 0.001, 0.9753, 0.4456], ["Ge", 0.2625, 0.2786, 0.4372], ["Si", 0.9707, 0.4806, 0.4428], ["Ge", 0.2718, 0.7559, 0.4328], ["Si", 0.483, 0.9602, 0.4413], ["Ge", 0.7683, 0.2646, 0.4368], ["Si", 0.4747, 0.4843, 0.4451], ["Ge", 0.7873, 0.769, 0.4433], ["Si", 0.1177, 0.3861, 0.3973], ["Ge", 0.3832, 0.1211, 0.4014], ["Si", 0.1249, 0.8734, 0.3965], ["Ge", 0.3895, 0.6182, 0.3935], ["Si", 0.6161, 0.3773, 0.4002], ["Ge", 0.8937, 0.12, 0.4002], ["Si", 0.6282, 0.8672, 0.3989], ["Ge", 0.8834, 0.6239, 0.3963], ["Si", 0.0053, 0.2511, 0.3535], ["Ge", 0.2482, 0.004, 0.3541], ["Si", 0.0049, 0.7502, 0.3523], ["Ge", 0.247, 0.5027, 0.3521], ["Si", 0.5022, 0.2487, 0.3545], ["Ge", 0.7514, 0.0014, 0.3554], ["Si", 0.5099, 0.7484, 0.352], ["Ge", 0.7433, 0.5015, 0.3543], ["Si", 0.1223, 0.125, 0.3091], ["Ge", 0.3778, 0.375, 0.3091], ["Si", 0.1223, 0.625, 0.3091], ["Ge", 0.3778, 0.875, 0.3091], ["Si", 0.6223, 0.125, 0.3091], ["Ge", 0.8778, 0.375, 0.3091], ["Si", 0.6223, 0.625, 0.3091], ["Ge", 0.8778, 0.875, 0.3091], ["Si", 0.0027, 0.0, 0.2649], ["Ge", 0.2472, 0.25, 0.2649], ["Si", 0.0027, 0.5, 0.2649], ["Ge", 0.2472, 0.75, 0.2649], ["Si", 0.5027, 0.0, 0.2649], ["Ge", 0.7472, 0.25, 0.2649], ["Si", 0.5027, 0.5, 0.2649], ["Ge", 0.7472, 0.75, 0.2649], ["Si", 0.1223, 0.375, 0.2207], ["Ge", 0.3778, 0.125, 0.2207], ["Si", 0.1223, 0.875, 0.2207], ["Ge", 0.3778, 0.625, 0.2207], ["Si", 0.6223, 0.375, 0.2207], ["Ge", 0.8778, 0.125, 0.2207], ["Si", 0.6223, 0.875, 0.2207], ["Ge", 0.8778, 0.625, 0.2207], ["Si", 0.0027, 0.25, 0.1766], ["Ge", 0.2472, 0.0, 0.1766], ["Si", 0.0027, 0.75, 0.1766], ["Ge", 0.2472, 0.5, 0.1766], ["Si", 0.5027, 0.25, 0.1766], ["Ge", 0.7472, 0.0, 0.1766], ["Si", 0.5027, 0.75, 0.1766], ["Ge", 0.7472, 0.5, 0.1766], ["Si", 0.1223, 0.125, 0.1324], ["Ge", 0.3778, 0.375, 0.1324], ["Si", 0.1223, 0.625, 0.1324], ["Ge", 0.3778, 0.875, 0.1324], ["Si", 0.6223, 0.125, 0.1324], ["Ge", 0.8778, 0.375, 0.1324], ["Si", 0.6223, 0.625, 0.1324], ["Ge", 0.8778, 0.875, 0.1324], ["Si", 0.001, 0.0025, 0.0874], ["Ge", 0.2451, 0.2511, 0.086], ["Si", 0.0044, 0.4986, 0.0886], ["Ge", 0.2461, 0.7532, 0.0868], ["Si", 0.4957, 0.0055, 0.088], ["Ge", 0.7447, 0.2497, 0.0866], ["Si", 0.4999, 0.5018, 0.0903], ["Ge", 0.7498, 0.7455, 0.0896], ["Si", 0.119, 0.381, 0.0409], ["Ge", 0.3717, 0.1228, 0.0391], ["Si", 0.1122, 0.8707, 0.0417], ["Ge", 0.3873, 0.6318, 0.0453], ["Si", 0.6037, 0.3704, 0.0449], ["Ge", 0.8817, 0.1316, 0.0411], ["Si", 0.6155, 0.872, 0.0494], ["Ge", 0.8859, 0.6233, 0.045], ["Si", 0.0245, 0.2375, 0.9956], ["Ge", 0.2209, 0.0065, 0.9957], ["Si", 0.9706, 0.7686, 0.997], ["Ge", 0.2619, 0.5086, 0.0007], ["Si", 0.4551, 0.2844, 0.9981], ["Ge", 0.7588, 0.974, 0.0087], ["Si", 0.5357, 0.7302, 0.0022], ["Ge", 0.7328, 0.507, 0.0096], ["O", 0.0426, 0.9702, 0.5782], ["Mg", 0.679, 0.5972, 0.9264], ["O", 0.9777, 0.8252, 0.6414], ["O", 0.4209, 0.9962, 0.737], ["O", 0.7027, 0.3492, 0.5647], ["O", 0.4844, 0.2602, 0.772], ["Mg", 0.6728, 0.5585, 0.7837], ["O", 0.1547, 0.3822, 0.5578], ["Mg", 0.7209, 0.5144, 0.5918], ["O", 0.5181, 0.5578, 0.4864], ["O", 0.2533, 0.9035, 0.6954], ["Al", 0.5267, 0.1081, 0.7539], ["Al", 0.1835, 0.5441, 0.8911], ["Mg", 0.5823, 0.1102, 0.9302], ["O", 0.212, 0.8682, 0.7892], ["Al", 0.5151, 0.837, 0.9038], ["Al", 0.5333, 0.3307, 0.8209], ["Al", 0.815, 0.8186, 0.6361], ["Al", 0.9743, 0.6536, 0.9014], ["Al", 0.9757, 0.8343, 0.5809], ["O", 0.3692, 0.672, 0.5574], ["O", 0.4326, 0.275, 0.8602], ["Al", 0.4908, 0.5716, 0.5413], ["O", 0.2992, 0.0934, 0.8249], ["O", 0.9946, 0.5483, 0.4868], ["O", 0.4542, 0.4284, 0.5614], ["O", 0.7337, 0.7177, 0.8056], ["Al", 0.7719, 0.7226, 0.8597], ["O", 0.9447, 0.2591, 0.5421], ["Al", 0.8265, 0.3356, 0.9296], ["Al", 0.7379, 0.9983, 0.7041], ["O", 0.8538, 0.9645, 0.7996], ["Mg", 0.4565, 0.0851, 0.8468], ["Mg", 0.5657, 0.7735, 0.7201], ["O", 0.1914, 0.138, 0.5577], ["O", 0.9682, 0.2971, 0.9529], ["O", 0.4964, 0.9901, 0.8967], ["Al", 0.297, 0.6222, 0.7401], ["O", 0.2589, 0.594, 0.9514], ["O", 0.7658, 0.458, 0.957], ["O", 0.8852, 0.8922, 0.4572], ["O", 0.8728, 0.3761, 0.4541], ["O", 0.9996, 0.2883, 0.7204], ["O", 0.3993, 0.7444, 0.7438], ["O", 0.5175, 0.326, 0.688], ["O", 0.887, 0.3406, 0.8756], ["Mg", 0.9751, 0.4159, 0.5744], ["O", 0.1387, 0.4303, 0.849], ["Mg", 0.6151, 0.0312, 0.6099], ["O", 0.6994, 0.1001, 0.5574], ["O", 0.0853, 0.0902, 0.7766], ["Al", 0.9303, 0.0805, 0.7676], ["O", 0.891, 0.5702, 0.7084], ["O", 0.5862, 0.0548, 0.8025], ["O", 0.5233, 0.8716, 0.6684], ["O", 0.522, 0.5276, 0.9284], ["Al", 0.7481, 0.5797, 0.6859], ["O", 0.3755, 0.3826, 0.4617], ["O", 0.9209, 0.781, 0.8622], ["O", 0.2975, 0.2987, 0.6241], ["O", 0.0458, 0.501, 0.9151], ["O", 0.3787, 0.0782, 0.6425], ["O", 0.4595, 0.6136, 0.6436], ["Mg", 0.1522, 0.2112, 0.7344], ["O", 0.1601, 0.669, 0.7132], ["O", 0.7384, 0.2099, 0.9318], ["O", 0.6912, 0.4589, 0.6538], ["O", 0.7209, 0.2105, 0.489], ["Al", 0.6635, 0.295, 0.6615], ["O", 0.7836, 0.713, 0.4978], ["Mg", 0.074, 0.7743, 0.8197], ["Al", 0.8056, 0.0698, 0.9228], ["O", 0.6676, 0.2585, 0.8381], ["Mg", 0.336, 0.322, 0.5276], ["Al", 0.1693, 0.4662, 0.7963], ["O", 0.0731, 0.0171, 0.4876], ["O", 0.5579, 0.9987, 0.4832], ["O", 0.8721, 0.5485, 0.5657], ["O", 0.198, 0.2577, 0.4878], ["O", 0.3365, 0.5152, 0.8831], ["O", 0.2295, 0.9567, 0.9423], ["Al", 0.3962, 0.9608, 0.6786], ["Mg", 0.2572, 0.2586, 0.8412], ["O", 0.3888, 0.7477, 0.8835], ["O", 0.6114, 0.638, 0.5683], ["O", 0.4748, 0.7656, 0.9563], ["Mg", 0.4405, 0.378, 0.9119], ["Al", 0.5508, 0.3038, 0.572], ["O", 0.1262, 0.1387, 0.9808], ["O", 0.0343, 0.3741, 0.6311], ["O", 0.8509, 0.187, 0.7995], ["Al", 0.4076, 0.2343, 0.6588], ["O", 0.066, 0.1395, 0.6553], ["Mg", 0.51, 0.503, 0.6869], ["Al", 0.9702, 0.2657, 0.6659], ["Al", 0.1846, 0.405, 0.6142], ["O", 0.817, 0.8231, 0.5802], ["O", 0.7595, 0.0308, 0.8718], ["O", 0.5624, 0.2229, 0.6213], ["Al", 0.601, 0.1197, 0.513], ["O", 0.3679, 0.4887, 0.7244], ["Al", 0.3112, 0.878, 0.747], ["Mg", 0.916, 0.4192, 0.7453], ["Mg", 0.5631, 0.7437, 0.6256], ["O", 0.4855, 0.2111, 0.5323], ["O", 0.3106, 0.2292, 0.7063], ["O", 0.72, 0.8597, 0.7321], ["O", 0.2219, 0.6663, 0.4733], ["Al", 0.3752, 0.8404, 0.5718], ["O", 0.1099, 0.9472, 0.8588], ["O", 0.2946, 0.7955, 0.6188], ["O", 0.1287, 0.687, 0.8746], ["Al", 0.4002, 0.6243, 0.9232], ["Mg", 0.4044, 0.5976, 0.8331], ["Al", 0.7894, 0.2304, 0.5423], ["Al", 0.0435, 0.3549, 0.8894], ["Al", 0.7278, 0.0954, 0.823], ["Mg", 0.679, 0.7866, 0.544], ["O", 0.2657, 0.5917, 0.7946], ["Al", 0.8186, 0.8227, 0.7745], ["O", 0.9519, 0.0307, 0.9211], ["O", 0.0295, 0.7317, 0.5441], ["O", 0.8892, 0.0356, 0.7164], ["O", 0.0447, 0.5154, 0.7695], ["O", 0.8589, 0.8589, 0.9928], ["O", 0.6972, 0.9974, 0.9573], ["O", 0.6304, 0.5996, 0.7234], ["O", 0.3527, 0.3823, 0.9824], ["Mg", 0.9548, 0.0119, 0.6571], ["Mg", 0.9276, 0.9548, 0.8641], ["O", 0.2609, 0.8885, 0.5382], ["Mg", 0.199, 0.7155, 0.5288], ["O", 0.7264, 0.6998, 0.6502], ["Mg", 0.1153, 0.0772, 0.9144], ["Mg", 0.2189, 0.8347, 0.896], ["O", 0.8236, 0.5996, 0.8906], ["O", 0.8129, 0.2445, 0.6581], ["Mg", 0.1617, 0.7839, 0.6635], ["Al", 0.0157, 0.6379, 0.7357], ["O", 0.5313, 0.8762, 0.5777], ["Al", 0.3704, 0.3365, 0.7411], ["O", 0.495, 0.2422, 0.9514], ["O", 0.9645, 0.7593, 0.7669], ["O", 0.6455, 0.7567, 0.8914], ["O", 0.7642, 0.9654, 0.6487], ["Mg", 0.211, 0.1353, 0.6207], ["Al", 0.8081, 0.3232, 0.8262], ["Al", 0.1773, 0.0084, 0.8124], ["O", 0.795, 0.4344, 0.7888], ["O", 0.5357, 0.4887, 0.8157], ["O", 0.6317, 0.1108, 0.7122], ["O", 0.2057, 0.5575, 0.6208], ["Al", 0.9136, 0.6372, 0.523], ["O", 0.1392, 0.2309, 0.888], ["O", 0.6524, 0.6445, 0.9904], ["Al", 0.1458, 0.997, 0.5378], ["Al", 0.3322, 0.6388, 0.6145], ["Al", 0.1027, 0.2481, 0.5327], ["O", 0.3783, 0.8669, 0.4541], ["O", 0.2422, 0.333, 0.7792], ["O", 0.0073, 0.7235, 0.9509]]}, "definitions": "The barrier for holes is the channel's valence edge less the insulator's, and that for electrons is the insulator's conduction edge less the channel's. By our own rule, the glass's valence edge passes over one filled level for every 20 anions, which in oxides usually puts it 0.2 to 0.7 eV under the highest, and with nitrogen can put it further. Its conduction edge passes over up to as many empty levels that are spread over fewer than ten atoms.", "run_times": ["r²SCAN and HSE06 on the channel's crystal in our DFT code (8 atoms): 40 s on 16 vCPUs (AMD EPYC).", "melt, quench and vibrations of the glass with PET-MAD, 6 runs (131 atoms): 1,795 to 3,274 s each on 4 vCPUs (AMD EPYC, Intel Xeon).", "r²SCAN relaxation of the glass in our DFT code, 6 runs (131 atoms): 74 to 202 s each on 16 vCPUs (AMD EPYC, Intel Xeon).", "levels of the glass in our DFT code, once with HSE06 and twice with dielectric-dependent PBE0, 6 runs (131 atoms): 227 to 406 s each on 16 vCPUs (AMD EPYC).", "melt and quench of the insulator on the channel with PET-MAD, 10 runs (249 atoms): 573 to 1,415 s each on 16 vCPUs (AMD EPYC, Intel Xeon).", "r²SCAN relaxation of the stack in our DFT code, 10 runs (249 atoms): 131 to 467 s each on 16 vCPUs (AMD EPYC, Intel Xeon)."]}